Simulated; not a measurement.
{"formula": "CaAl2O(BO3)2", "space_group": "R-3c", "property": "surface energy and band edges", "of": {"face": "(0 1 -1 5)", "terminations": ["O, with Ca at 0.48 Å beneath it as cut", "AlO, with B at 0.40 Å beneath it as cut"]}, "method": {"name": "r²SCAN on a slab", "program": "dft"}, "notes": ["The cut isn't flat, but goes round some atoms.", "The cut breaks 4.9 Ca–O (2.38 Å), 3.7 Al–O (1.78 Å) and 1.2 B–O (1.37 Å) bonds per nm², for the two new faces together.", "The slab's two sides differ, so its energy and stress are their means, and any pair of numbers is in the order of the terminations.", "The slab is bare and stoichiometric. A learned potential (PET-OMat) chose its cut.", "The remaining notes are on the crystal's structure and ground state.", "The gap in r²SCAN is typically 20 to 30% too narrow, by our tests."], "caution": "Some of these results are doubtful; see the notes after them.", "values": {"mean_surface_energy_J_per_m2": null, "ionisation_energy_eV": null, "electron_affinity_eV": null}, "structure": {"cell": {"a": 4.821, "c": 46.675}, "sites": [["Ca", "6b", 0, 0, 0], ["Al", "12c", 0, 0, 0.2141], ["B", "12c", 0, 0, 0.1343], ["O", "6a", 0, 0, 0.25], ["O", "36f", 0.0316, 0.4032, 0.0314]], "relaxed_in": "r²SCAN", "starting_structure": "a calculated one from the Materials Project", "slab": {"atoms": 120, "thickness_A": 19.1, "surface_cell": {"a": 4.82, "b": 17.21, "gamma": 81.9}}}, "ground_state": {"method": "r²SCAN", "program": "dft", "energy_above_hull_meV_per_atom": 20, "magnetic_order": "none"}, "notes_on_the_results": {"notes": ["As cut, the slab has an electric field inside, from a polar cut or from charge that passes between its sides, and it wasn't relaxed. Another termination of this face needn't have one. Such a field tilts a slab's levels, and makes its energy depend on its thickness. So its figures are unreliable, and none is given as a value."], "on_the_method": {"known_error": "None applies, since it gives no value."}}, "run_times": {"this_property": ["The learned potential PET-OMat, first guess at the structure, which DFT may not use (24 atoms): 9 s on 4 vCPUs (Intel Xeon).", "The learned potential PET-OMat, screening and relaxations of candidate slabs, 5 runs: from 1.8 min (at most 128 atoms, 1 face) to 15 min (at most 128 atoms, 14 faces) on 16 vCPUs, summing to 31 min.", "r²SCAN relaxation in a fixed cell, 4 runs (cell with vacuum): from 31 s (48 atoms, 8 k-points, 7 steps) to 75 s (144 atoms, 4 k-points, 9 steps) on 16 vCPUs (AMD EPYC), summing to 3.3 min.", "r²SCAN single point, 15 runs: from 12 s (48 atoms, 6 k-points, cell with vacuum) to 8.7 min (120 atoms, 48 k-points, cell with vacuum) on 16 vCPUs (AMD EPYC), summing to 32 min.", "r²SCAN single point, 3 runs (24 atoms): from 20 s (70 k-points) to 27 s (80 k-points) on 4 vCPUs (AMD EPYC), summing to 69 s.", "r²SCAN single point with band energies, 2 runs (cell with vacuum): 1.9 min (96 atoms, 15 k-points, bands at 29 k-points) and 2.2 min (144 atoms, 10 k-points, bands at 13 k-points) on 16 vCPUs (AMD EPYC).", "r²SCAN single point with band energies, 2 runs (24 atoms, bands at 1 k-point): 7 s (16 k-points) and 7 s (25 k-points) on 4 vCPUs (AMD EPYC).", "HSE06 single point (24 atoms, 16 k-points): 8 s on 16 vCPUs (AMD EPYC).", "HSE06 single point (96 atoms, 3 k-points, cell with vacuum): 13 min on 32 vCPUs (AMD EPYC).", "HSE06 single point (48 atoms, 6 k-points, cell with vacuum): 8.0 min on 16 vCPUs (AMD EPYC).", "Together these used 28 vCPU-hours.", "These runs were for 5 cuts of its faces together."]}}